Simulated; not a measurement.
{"formula": "Cs3LiTi7O16", "space_group": "P1", "property": "point defect", "of": {"defect": "interstitial Ti"}, "method": {"name": "r²SCAN supercell at one k-point, searched from several starting structures in PBEsol, corrected for its size, and set against HSE06's band edges", "program": "VASP 6.6.1, with our DFT code for the band edges and the permittivity, and pydefect 0.10.1 for the correction"}, "notes": ["Charges from +4 to 0 were calculated, in a supercell of 81 atoms whose images lie 10.3 Å apart. There, at one mean-value k-point, away from Γ, VASP relaxed 15 defect structures with PBEsol, and then, with r²SCAN, the best at each charge that the defect held. A relaxation stops, often at its first step in the second functional, once it is predicted to gain under 4 meV more in the first or 8 meV in the second, and that gain is counted. One that runs out of steps may have up to 50 meV left. The size correction (after Kumagai and Oba) uses a static permittivity of 9 to 55 by axis.", "Each charge's spin was chosen at a k-point that splits degenerate levels, and in PBEsol unless another came close there, so a higher one may be the true one. Only its likeliest places were calculated, so a lower one may have been missed. Only the nearest neighbours are listed, so longer bonds may be left out.", "The remaining notes are on the crystal's structure and ground state.", "In a wide-gap oxide of Ti, V, Nb, Ta, Mo or W, the gap in r²SCAN is typically 0 to 15% below the measured edge of absorption, by our tests."], "caution": "Some of these results are doubtful; see the notes after them.", "structure": {"cell": {"a": 7.06, "b": 7.089, "c": 8.819, "alpha": 103.73, "beta": 89.93, "gamma": 114.7}, "sites": [["Cs", "1a", 0, 0, 0], ["Cs", "1a", 0.311, 0.6888, 1.0077], ["Cs", "1a", 0.6946, 0.318, 1.0157], ["Li", "1a", 0.0445, 0.6405, 0.3747], ["Ti", "1a", -0.0431, 0.3567, 0.6179], ["Ti", "1a", 0.2035, 0.0981, 0.6194], ["Ti", "1a", 0.285, 0.3971, 0.3735], ["Ti", "1a", 0.449, 0.8498, 0.6183], ["Ti", "1a", 0.5464, 0.145, 0.3906], ["Ti", "1a", 0.7107, 0.6037, 0.6191], ["Ti", "1a", 0.803, 0.8811, 0.3741], ["O", "1a", 0.0545, 0.1639, 0.4429], ["O", "1a", 0.1521, 0.4391, 0.2325], ["O", "1a", 0.0967, 0.272, 0.752], ["O", "1a", 0.2063, 0.5736, 0.5653], ["O", "1a", 0.3134, 0.9241, 0.4522], ["O", "1a", 0.3347, 1.0096, 0.7559], ["O", "1a", 0.3989, 0.2137, 0.2563], ["O", "1a", 0.4502, 0.3349, 0.5756], ["O", "1a", 0.5532, 0.6628, 0.4389], ["O", "1a", 0.6023, 0.7772, 0.7509], ["O", "1a", 0.6567, 0.9834, 0.2566], ["O", "1a", 0.6967, 0.0887, 0.5751], ["O", "1a", 0.7976, 0.4111, 0.4523], ["O", "1a", 0.8911, 0.7357, 0.233], ["O", "1a", 0.8667, 0.5418, 0.7556], ["O", "1a", 0.9388, 0.8413, 0.565]], "relaxed_in": "r²SCAN", "starting_structure": "a guess, made by putting other elements into another crystal's structure, and relaxing or resizing it with learned potentials"}, "values": {"stable_charges": null, "transition_levels": null, "formation_energy_with_fermi_level_at_valence_band_top_eV": null, "formation_energy_with_fermi_level_in_mid_gap_eV": null}, "ground_state": {"method": "r²SCAN", "program": "our DFT code", "energy_above_hull_meV_per_atom": 0, "magnetic_order": "none"}, "notes_on_the_results": {"notes": ["The band edges are HSE06's, by our DFT code, 4.6 eV apart. Aligned by the mean electrostatic potential, HSE06's valence-band top lies 0.68 eV below r²SCAN's, and its conduction-band bottom 0.56 eV above r²SCAN's, whose gap is 3.32 eV with the supercell's settings. Unless it is said below, a deep level stays put while those edges move, so its depth changes by that edge's shift.", "The defect's levels aren't settled, since at a charge of +3 the whole cell rearranged. Started from the same rearrangement, the perfect supercell gains nothing that matters in PBEsol, so the rearrangement is the defect's own, and reaches too far for this cell.", "The study goes on without counting those runs of the defect, so none of the numbers below is settled. As the Fermi level rises through the gap, the defect's charge goes from +4 to +3, then +1, then 0. (+4/+3) lies 3.26 eV above the valence-band top and 1.29 eV below the conduction-band bottom: its electron traps itself on a single Ti (one with 6 O neighbours). That comes from the closed shell's own orbital, counted from the band edge, which avoids the self-interaction that spreads such a carrier. This level moves with that edge, so HSE06's shift is no part of its depth. (+3/+1) isn't settled: it comes out 3.81 eV above the valence-band top and 0.75 eV below the conduction-band bottom, but would move towards the trapped electron's level by as much as that one is too deep, divided by its change of charge. The crossing (+4/+1) doesn't depend on that, and lies 3.63 eV above the valence-band top. (+1/0) lies 3.89 eV above the valence-band top and 0.67 eV below the conduction-band bottom.", "At a charge of +4, it has 3 O at 1.67 to 2.02 Å, and one O atom has moved 3.1 Å towards it. At a charge of +1, with three unpaired electrons and 56% of the atoms' spin on one Ti, it has 3 O at 1.99 to 2.09 Å, and one Cs atom has moved 1.0 Å away from it. At a charge of 0, with two unpaired electrons and 64% of the atoms' spin on one Ti, it has 3 O at 1.99 to 2.03 Å, and one Cs atom has moved 1.0 Å away from it. At a charge of +3 the defect has the trapped electron. 80% of its orbital is on one Ti, with 7% on another Ti nearby. The first Ti's 6 bonds to O, of 1.67 to 2.24 Å, lengthen by between 0.01 and 0.17 Å.", "Formation energy, not settled: −2.22 eV with the Fermi level in mid-gap (−11.33 eV at the valence-band top and 3.44 eV at the conduction-band bottom), under the conditions of growth that favour the defect most, with a chemical potential, counted from the element at 0 K, of −0.99 eV for Ti, in equilibrium with solid TiO from the Materials Project, solid Cs₂Ti₂O₅ (structure by analogy) and solid LiTiO₂ from the Materials Project. Under the conditions that favour it least, it costs 7.06 eV more. Where the energy is below zero, the defect would form until it had moved the Fermi level.", "At a charge of +3 the defect can capture a hole from the valence-band top, which frees 3.26 eV. Its luminescence isn't settled, since its levels aren't, so these numbers are only for information. The atoms then move, by 3.1 amu^½ Å in mass-weighted distance, and give 1.02 eV to phonons, so the emission peaks at 2.24 eV. Of that relaxation, 0.37 eV is the correction for the cell's size, mostly for the ions' polarisation beyond it. The motion and its forces are only those within the cell. By the forces that set off that motion, the phonons' mean energy is 68 meV, and so the Huang–Rhys factor is 15. That makes the band 0.62 eV wide at half its height in the cold, and 0.67 eV at 300 K. The two states' parabolas cross 1.2 eV up, which is the classical barrier to capture without light. Any error in HSE06's gap passes into these energies.", "At a charge of +3 at least one starting structure didn't settle, or rearranged the whole cell, and is left out. Where Ti has a partly filled d or f shell, its levels are less sure, since r²SCAN misplaces such a shell. The spin isn't settled, since with four unpaired electrons the charge of 0 lies only about 0.01 eV higher than with two. No run was made at a negative charge, since the search stops where PBEsol shows no level of the defect's own for more electrons, so such a state isn't ruled out.", "These further numbers aren't settled. Another state at a charge of +3 isn't counted, since the whole cell rearranged. If it is counted, then by r²SCAN's own states, at +4, +3, +2, +1 and 0, without the trapped one, (+4/+3) lies 1.10 eV below the conduction-band bottom, and (+3/+1) lies 0.85 eV below the conduction-band bottom.", "The remaining notes are on the crystal's structure and ground state.", "The crystal's relaxation moved far from the starting structure."], "on_the_method": {"known_error": "This sort of defect wasn't checked systematically, but donors' levels deeper than 0.1 eV were 0.4 eV from measured ones on average, and anion vacancies' 0.6 eV; formation energies were 0.5 eV off for Schottky and Frenkel pairs, nearly all in halides, and a like calculation of neutral oxygen vacancies was 0.8 eV off."}}, "run_times": {"this_property": ["Our DFT code, r²SCAN single point (27 atoms, 24 k-points): 28 s on 4 vCPUs (Intel Xeon).", "Our DFT code, HSE06 single point with band energies (27 atoms, 18 k-points, bands at 4 k-points): 3.1 min on 16 vCPUs (Intel Xeon).", "Our DFT code, r²SCAN single point with band energies (27 atoms, 48 k-points, bands at 4 k-points): 10 s on 16 vCPUs (AMD EPYC).", "Our DFT code, r²SCAN DFPT Γ-point phonons, permittivity and Born charges with their ground state (27 atoms, 24 k-points, further k-points of its own for the field's response): 76 s on 16 vCPUs (AMD EPYC).", "pydefect, finite-size charge corrections, 22 runs: 2 to 14 s each on 4 vCPUs, summing to 1.7 min.", "Its runs, timed or not, include those on the perfect crystal, and any on an element, but not those behind its hull of competing phases."]}}